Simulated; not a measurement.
{"formula": "Ca3UO6", "space_group": "P2_1/c", "property": "dielectric response", "method": {"name": "r²SCAN perturbation theory, at 0 K", "program": "dft", "known_error": "In our tests against measurements, in r²SCAN, electronic permittivities under 5, in transition metals' compounds, were typically 10% off (4 crystals), and static ones from 20 to 40 were 16% off (20, mostly measured at room temperature), but no tested crystal had Pa or a heavier actinide."}, "notes": ["The indices and the reflectance, at normal incidence, hold well below the gap and above the vibrations, and the polarisability is by Clausius and Mossotti's relation. A single permittivity is a mean over directions, and the single index and the reflectance follow from the mean electronic permittivity. The principal indices are listed lowest first, and the birefringence is their spread.", "Tensors have x along a and y in the plane of a and b, and a Born tensor is that of the atom at its site's listed position, with a row for each direction of the field. An element's sites are numbered in the structure's order.", "The listed frequencies are harmonic, at Γ and transverse, with each degenerate set given once. Stability away from Γ wasn't calculated.", "The values leave out spin–orbit coupling.", "The remaining notes are on the crystal's structure and ground state.", "A real form can lie above another if it is made at high pressure or temperature. DFT can also misrank two forms, as r²SCAN puts rutile above anatase, and hcp Co above bcc.", "Where empty 5f levels set the gap, that in r²SCAN can be far narrower than a hybrid functional's, and we haven't tested it against measurement.", "With spin–orbit coupling a gap in r²SCAN is usually too narrow, so it needn't be nearer the real one than the gap without."], "caution": "The crystal's structure or ground state is in some doubt; see the notes after the results.", "values": {"static_permittivity": 20.5, "electronic_permittivity": 3.87, "ionic_permittivity": 16.6, "refractive_index": 1.97, "principal_refractive_indices": [1.952, 1.965, 1.987], "birefringence": 0.035, "reflectance_below_the_gap": 0.106, "electronic_polarisability_Å3_per_formula_unit": 16.5, "static_permittivity_tensor": [[14.9, 0, -5.3], [0, 13.4, 0], [-5.3, 0, 33.1]], "electronic_permittivity_tensor": [[3.94, 0, 0.04], [0, 3.86, 0], [0.04, 0, 3.82]], "born_charges_e": [{"site": "Ca1", "mean": 2.8, "tensor": [[2.74, 0.26, -0.38], [-0.21, 2.97, 0.11], [0.33, 0.25, 2.69]]}, {"site": "Ca2", "mean": 2.43, "tensor": [[2.52, 0.09, 0.19], [0.25, 2.46, 0.03], [-0.07, 0.27, 2.31]]}, {"site": "U", "mean": 5.33, "tensor": [[5.58, 0.13, 0.22], [0.02, 5.14, -0.13], [0.02, 0.05, 5.27]]}, {"site": "O1", "mean": -2.15, "tensor": [[-2.88, 0.92, -0.35], [0.95, -2.08, 0.2], [-0.38, 0.11, -1.51]]}, {"site": "O2", "mean": -2.18, "tensor": [[-2.0, -0.85, -0.37], [-0.84, -2.93, -0.68], [-0.33, -0.65, -1.61]]}, {"site": "O3", "mean": -2.16, "tensor": [[-1.8, 0.04, 0.61], [0.08, -1.5, 0.48], [0.61, 0.39, -3.17]]}], "infrared_active_frequencies_cm-1": [56, 65, 117, 130, 143, 159, 169, 183, 184, 196, 206, 207, 237, 245, 260, 271, 274, 281, 288, 300, 331, 336, 347, 370, 372, 389, 402, 491, 502, 510, 548, 565, 580], "permittivity_that_each_adds": [7.02, 0.55, 0.01, 1.52, 0.19, 0.15, 0.33, 1.42, 0.19, 0.02, 0.09, 0.39, 0.06, 0.23, 0.15, 0.06, 0.01, 0.47, 0.06, 0.0, 0.26, 0.3, 0.48, 0.45, 0.14, 0.01, 0.06, 0.63, 0.62, 0.28, 0.15, 0.33, 0.01], "other_optical_frequencies_cm-1": [88, 117, 130, 177, 184, 193, 211, 247, 252, 253, 275, 281, 337, 346, 370, 386, 391, 419, 431, 447, 474, 574, 721, 723], "highest_polar_longitudinal_frequency_cm-1": 700}, "structure": {"cell": {"a": 5.713, "b": 5.954, "c": 10.013, "beta": 123.97}, "sites": [["Ca", "2a", 0, 0, 0], ["Ca", "4e", 0.224, 0.0541, 0.7409], ["U", "2d", 0.5, 0, 0.5], ["O", "4e", 0.1482, 0.1786, 0.4444], ["O", "4e", 0.2398, 0.7145, 0.4172], ["O", "4e", 0.3979, 0.0705, 0.2677]], "relaxed_in": "r²SCAN", "starting_structure": "a calculated one from the Materials Project"}, "ground_state": {"method": "r²SCAN", "program": "dft", "energy_above_hull_meV_per_atom": 25, "magnetic_order": "none"}, "notes_on_the_results": {"notes": ["Of the 16.6 that the ions add to the mean permittivity, 7.02 comes from the vibration at 56 cm⁻¹ (kinetic energy 41% U, 40% O and 19% Ca), 1.52 from that at 130 cm⁻¹ (40% Ca, 37% U and 23% O) and 1.42 from that at 183 cm⁻¹ (51% Ca, 36% O and 13% U). The polar vibrations' mean frequency, weighted by what each adds and taken over inverse squares, is 81 cm⁻¹.", "The lowest optical vibration's kinetic energy is 41% U, 40% O and 19% Ca, and the highest one's 99% O.", "The structure's symmetry forbids piezoelectricity.", "The remaining notes are on the crystal's structure and ground state.", "The crystal lies 25 meV per atom above another structure of this formula, one from the Materials Project in space group R-3."]}, "run_times": {"this_property": ["r²SCAN DFPT Γ-point phonons, permittivity and Born charges with their ground state (20 atoms, 60 k-points, 96-point k-mesh for the field's response in a reduced basis): 20 min on 16 vCPUs (Intel Xeon)."]}}